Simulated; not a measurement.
{"formula": "Sr3Cu2RuO9", "space_group": "P-3m1", "property": "relaxed structure and formation energy", "method": {"name": "r²SCAN", "program": "dft", "known_error": "On oxides and halides in our tests, it missed measured formation enthalpies by 0.07 eV per atom and volumes by 1% on average. Its competing phases and elements may have used any of our builds. Put on one zero, their energies agreed within 0.13 meV per atom in nine of ten, but about one magnetic run in fifty ended in another state."}, "notes": ["A learned potential took the relaxation's first steps, and DFT finished it. No distortion of lower symmetry was looked for, except any that an order of spins or orbitals brings, so the crystal may be unstable against one.", "The hull is built from a list of measured and predicted phases of these elements, in the same method. Most of those were relaxed by a learned potential and then loosely by DFT, which in a few left the potential's cell as it was.", "In our tests the cohesive energies of 22 transition metals missed by 0.4 eV per atom on average, and a compound carries its elements' errors in proportion.", "The states at the Fermi level are averaged over about 0.1 eV.", "A label such as Sr1 counts that element's sites, in the structure's order.", "The formation energy is relative to fcc Sr (ferromagnetic in r²SCAN, unlike the real metal; the moments lower that metal by about 8 meV per Sr atom), fcc Cu, hcp Ru and O₂ molecules.", "Our list of phases has no other structure of this formula, so none was compared.", "Without a U, r²SCAN can turn an insulating oxide or halide with moments into a metal.", "The calculation leaves out spin–orbit coupling, which is strong on Ru, and can change or remove the moments, and with them the order and any gap.", "r²SCAN can give a metal moments that are too large, or that the real one lacks, and can choose the wrong order."], "caution": "Some of these results are doubtful; see the notes after them.", "values": {"formation_energy_eV_per_atom": -1.791, "energy_above_hull_meV_per_atom": 54, "cohesive_energy_eV_per_atom": 4.79, "band_gap_eV": 0.0, "states_at_fermi_level_per_eV_per_atom": 0.41, "unenhanced_sommerfeld_coefficient_mJ_per_K2_per_mol_of_atoms": 0.97, "density_g_per_cm3": 6.02, "volume_Å3_per_atom": 11.67, "magnetic_order": "antiferromagnetic", "kind_of_order_is_decided_in_this_method": false, "net_moment_μB_per_formula_unit": 0.0, "dimensions_of_bonding": 3, "is_polar": false, "nearest_neighbours_Å": {"Cu–O": 1.91, "Ru–O": 1.91, "Sr–O": 2.68}, "neighbours": {"Sr1": "12 O (6 at 2.73 and 6 at 2.77 Å) [SrO₁₂ cuboctahedron]", "Sr2": "12 O (3 at 2.68, 6 at 2.74 and 3 at 2.80 Å) [SrO₁₂ cuboctahedron]", "Cu": "6 O (3 at 1.91 and 3 at 2.01 Å) [CuO₆ octahedron]", "Ru": "6 O at 1.91 Å [RuO₆ octahedron]", "O1": "2 Cu at 1.91 Å (180° apart) and 4 Sr (2 at 2.68 and 2 at 2.73 Å)", "O2": "1 Ru at 1.91 Å, 1 Cu at 2.01 Å (Ru–O–Cu 178°) and 4 Sr (2 at 2.74, 1 at 2.77 and 1 at 2.80 Å)"}, "shortest_distances_of_other_pairs_Å": {"Sr–Cu": 3.24, "Sr–Ru": 3.38, "Cu–Cu": 3.81, "Sr–Sr": 3.83, "Cu–Ru": 3.91}, "lowest_mixture_of_other_formulas": [{"formula": "Sr4Ru2O9", "space_group": "P321", "share_of_atoms": 0.5, "formation_energy_eV_per_atom": -2.319, "structure_is_from": "the Materials Project"}, {"formula": "SrCu2O4", "space_group": "I4_1/a", "share_of_atoms": 0.467, "formation_energy_eV_per_atom": -1.467, "structure_is_by_analogy": true}, {"formula": "O2", "space_group": "C2/m", "share_of_atoms": 0.033, "formation_energy_eV_per_atom": -0.028, "structure_is_from": "the Materials Project"}], "energy_above_that_mixture_meV_per_atom": 54}, "structure": {"cell": {"a": 5.47, "c": 6.757}, "sites": [["Sr", "1a", 0, 0, 0], ["Sr", "2d", "1/3", "2/3", 0.3213], ["Cu", "2d", "1/3", "2/3", 0.8422], ["Ru", "1b", 0, 0, 0.5], ["O", "3e", 0.5, 0, 0], ["O", "6i", 0.1648, 0.8352, 0.6622]], "relaxed_in": "r²SCAN", "before_relaxation": {"source": "a calculated one from the Alexandria database", "space_group": "P-3m1", "cell": {"a": 5.545, "c": 6.871}, "sites": [["Sr", "1a", 0, 0, 0], ["Sr", "2d", "1/3", "2/3", 0.318], ["Cu", "2d", "1/3", "2/3", 0.8433], ["Ru", "1b", 0, 0, 0.5], ["O", "3e", 0.5, 0, 0], ["O", "6i", 0.1645, 0.8355, 0.6608]]}}, "notes_on_the_results": {"notes": ["Through its 12 O, Sr1 shares faces with 6 Sr, 6 Cu and 2 Ru, and corners with 12 Sr. Through its 12 O, Sr2 shares faces with 6 Sr, 5 Cu and 3 Ru, and corners with 12 Sr. Through its 6 O, Cu shares faces with 8 Sr, and corners with 3 Cu (Cu–O–Cu 180°) and 3 Ru. Through its 6 O, Ru shares faces with 8 Sr, and corners with 6 Cu.", "The magnetic order is undecided, since the lowest states are too close to rank with confidence."]}, "run_times": {"relaxation_and_ground_state": ["The learned potential PET-MAD, first guess at the structure, which DFT may not use (15 atoms): 23 s on 4 vCPUs (AMD EPYC).", "r²SCAN single point, 7 runs (15 atoms): from 10 s (144 k-points, light settings) to 22 s (144 k-points, spin-polarised, light settings) on 4 vCPUs (AMD EPYC), summing to 1.7 min.", "r²SCAN single point, 18 runs (spin-polarised): from 8 s (15 atoms, 135 k-points, light settings) to 32 s (30 atoms, 72 k-points, light settings) on 16 vCPUs, summing to 4.6 min.", "r²SCAN relaxation, 4 runs (spin-polarised, 5 steps): from 17 s to 21 s (both of those: 15 atoms, 288 k-points) on 16 vCPUs (AMD EPYC), summing to 76 s.", "r²SCAN single point with band energies (30 atoms, 243 k-points, bands at 69 k-points, spin-polarised): 37 s on 16 vCPUs (AMD EPYC).", "Together these used 1.9 vCPU-hours."]}}